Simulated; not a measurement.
{"formula": "Sr2NbO3N", "space_group": "Cmcm", "property": "Seebeck coefficient against doping and temperature", "of": {"carriers": "electrons"}, "method": {"name": "Boltzmann equation at a constant relaxation time, on r²SCAN's bands with spin–orbit coupling", "program": "The DFT code and BoltzTraP2 26.3.1", "known_error": "In our tests on 18 doped crystals with gaps under 1 eV in r²SCAN, it missed 76 measured coefficients by 24 μV/K in the median, and nine in ten by under 100."}, "notes": ["BoltzTraP2 interpolated the bands from 418 k-points that symmetry leaves distinct, and misses further points near the edges by about 1 meV.", "Each mass is that of one parabolic band with as many electrons and the same conductivity or Seebeck coefficient. Those are of the electrons alone, and count the undoped crystal's own among them.", "While one sign of carrier conducts, the coefficient depends on how the relaxation time changes with energy, and not on its length. The second set of values has scattering in proportion to the density of states, which in doped crystals missed measurements by more, nearly always falling short, and sometimes had the wrong sign.", "The highest power factor is sought among the dopings of 10¹⁷ to 10²¹ per cm³ that give the coefficient the carriers' own sign, and leave the Fermi level within 0.5 eV of the gap.", "Doping only moves the Fermi level in the static crystal's bands, which is crude at 10²¹ per cm³. Phonon drag and polarons are left out, and whether the crystal can be so doped or so heated isn't calculated."], "caution": "Some of these results are doubtful; see the notes after them.", "structure": {"cell": {"a": 12.493, "b": 5.794, "c": 5.724}, "sites": [["Sr", "8g", 0.144, 0.2265, 0.25], ["Nb", "4c", 0, 0.7305, 0.25], ["O", "4a", 0, 0, 0], ["O", "8g", 0.1609, 0.7747, 0.25], ["N", "4b", 0, 0.5, 0]], "relaxed_in": "r²SCAN", "starting_structure": "a calculated one from the Open Quantum Materials Database"}, "values": {"net_doping_per_cm3": [1e+18, 1e+19, 1e+20, 1e+21], "seebeck_coefficient_microvolt_per_K": {"300 K": [-477, -279, -91, null], "600 K": [-538, -340, -145, null], "900 K": [-512, -375, -179, null]}, "seebeck_coefficient_with_scattering_by_density_of_states_microvolt_per_K": {"300 K": [-465, -269, -85, null], "600 K": [-528, -330, -135, null], "900 K": [-528, -364, -167, null]}, "seebeck_coefficient_by_axis_microvolt_per_K": {"a": {"300 K": [-402, -206, -47, null], "600 K": [-479, -282, -104, null], "900 K": [-514, -334, -152, null]}, "b": {"300 K": [-478, -280, -92, null], "600 K": [-540, -342, -147, null], "900 K": [-532, -378, -182, null]}, "c": {"300 K": [-476, -278, -90, null], "600 K": [-537, -339, -144, null], "900 K": [-501, -374, -178, null]}}, "conductivity_over_relaxation_time_1e18_per_ohm_m_s": {"300 K": [0.093, 0.92, 8.8, null], "600 K": [0.088, 0.87, 8.4, null], "900 K": [0.094, 0.83, 8.0, null]}, "conductivity_over_relaxation_time_by_axis_1e18_per_ohm_m_s": {"a": {"300 K": [7.4e-05, 0.00065, 0.003, null], "600 K": [4.1e-05, 0.00039, 0.0027, null], "900 K": [3.3e-05, 0.00029, 0.0024, null]}, "b": {"300 K": [0.098, 0.98, 9.5, null], "600 K": [0.094, 0.94, 9.1, null], "900 K": [0.1, 0.9, 8.8, null]}, "c": {"300 K": [0.18, 1.8, 17, null], "600 K": [0.17, 1.7, 16, null], "900 K": [0.18, 1.6, 15, null]}}, "undoped_seebeck_coefficient_microvolt_per_K": {"600 K": -229, "900 K": -173}, "undoped_seebeck_coefficient_with_scattering_by_density_of_states_microvolt_per_K": {"600 K": -486, "900 K": -362}, "undoped_seebeck_coefficient_by_axis_microvolt_per_K": {"a": {"600 K": -738, "900 K": -513}, "b": {"600 K": -401, "900 K": -297}, "c": {"600 K": -150, "900 K": -115}}, "undoped_conductivity_over_relaxation_time_1e18_per_ohm_m_s": {"600 K": 0.0011, "900 K": 0.038}, "undoped_conductivity_over_relaxation_time_by_axis_1e18_per_ohm_m_s": {"a": {"600 K": 3.6e-07, "900 K": 9.7e-06}, "b": {"600 K": 0.0011, "900 K": 0.036}, "c": {"600 K": 0.0023, "900 K": 0.078}}, "undoped_carriers_of_each_sign_per_cm3": {"600 K": 8100000000000000.0, "900 K": 2.9e+17}, "fermi_level_above_the_conduction_band_bottom_eV": {"300 K": [-0.09, -0.02, 0.07, null], "600 K": [-0.22, -0.09, 0.06, null], "900 K": [-0.36, -0.18, 0.03, null]}, "conductivity_mass_in_electron_masses": {"300 K": [0.3, 0.31, 0.32, null], "600 K": [0.32, 0.32, 0.33, null], "900 K": [0.34, 0.34, 0.35, null]}, "seebeck_mass_in_electron_masses": {"300 K": [0.88, 0.86, 0.69, null], "600 K": [0.71, 0.7, 0.62, null], "900 K": [0.62, 0.62, 0.58, null]}, "highest_power_factor_over_relaxation_time_1e10_W_per_m_K2_s": {"300 K": 9.5, "600 K": 18, "900 K": 26}, "doping_at_that_power_factor_per_cm3": {"300 K": 4e+19, "600 K": 7e+19, "900 K": 1e+20}, "seebeck_coefficient_at_that_power_factor_microvolt_per_K": {"300 K": -168, "600 K": -170, "900 K": -173}, "gap_of_these_bands_eV": 0.97}, "ground_state": {"method": "r²SCAN", "program": "dft", "energy_above_hull_meV_per_atom": 0, "magnetic_order": "none"}, "notes_on_the_results": {"notes": ["The undoped crystal's own electrons and holes change the coefficient by 10 μV/K or more up to 10¹⁸ per cm³ at 900 K, and the second set's often at heavier doping and lower temperature too. Those values hang on the gap, and on giving electrons and holes the same relaxation time. r²SCAN usually makes a gap too narrow. HSE06 gives these bands a gap of 1.52 eV.", "The bands have a gap of 0.97 eV, against a gap of 0.97 eV without spin–orbit coupling.", "Within 0.3 eV of their bottom, the conduction bands have minima at the zone-boundary point k = (1, 0, 0) (one valley). Here k is in the reciprocal axes of the conventional cell. Valleys with a barrier of under 15 meV between them count as one.", "The undoped values hang on the gap, and the coefficient above all on the assumption that electrons and holes have the same relaxation time. At 600 K they hold only for a perfect crystal, since a real one's defects can outnumber so few carriers. At 300 K the gap is too wide for the sums to give them.", "A null Seebeck coefficient at one doping is where the Fermi level would lie over 0.5 eV beyond the gap, which wasn't calculated.", "The values without an axis are for grains of all orientations side by side. It can conduct under 5% as well along a as it does at best, so the coefficient there is of little use, and a few carriers of the other sign can set it.", "The remaining notes are on the crystal's structure and ground state.", "At its size, the gap in r²SCAN is typically 20 to 40% too narrow, by our tests, and can be under half the real one."]}, "run_times": {"this_property": ["r²SCAN+SOC single point with band energies, 4 runs (14 atoms, 96 k-points): from 18 s (bands at 42 k-points) to 44 s (bands at 173 k-points) on 16 vCPUs (AMD EPYC), summing to 2.0 min.", "BoltzTraP2, band interpolation and Boltzmann transport (14 atoms, 6 bands, 418 irreducible k-points): 14 s on 4 vCPUs (AMD EPYC).", "BoltzTraP2, band interpolation and search for valleys (14 atoms, 6 bands, 418 irreducible k-points): 12 s on 4 vCPUs (AMD EPYC).", "Together these used 34 vCPU-minutes."]}}